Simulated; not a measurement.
{"formula": "ScFe4P2", "space_group": "P4_2/mnm", "property": "optical response and colour of a metal", "method": {"name": "r²SCAN", "program": "dft", "known_error": "In our tests on 21 metals, its reflectance near 633 nm missed the measured one by 4 percentage points in the median, but by 19 to 28 in copper, TiN and AuAl₂, and in an earlier test by 38 in VN."}, "notes": ["The spectrum is that of independent particles, without local fields or spin–orbit coupling. The free electrons' damping isn't calculated, but taken as 0.1 eV. The transitions between bands are smeared by 0.1 eV, and their lifetimes, which would smooth peaks and dips, are left out.", "A reflectance is a flat surface's at normal incidence, and the colour is that of its mirror reflection in daylight. They and ε are means over polarisations. The film is free-standing and has that mean ε, and the sunlight is AM1.5G. The sphere is far smaller than the wavelength, and a value for a range is a mean over photon energy.", "These are the figures of the magnetic order that is given, and can change much with that order. The plasma energy and colour can be far off if the moments are false.", "The lowest plasmon is taken as the first energy at which ε₁ rises through zero with an ε₂ under 2, or under 5 if that zero is sharp. The strongest peak of energy loss can lie far higher. Over 8 eV ε₁ often grazes zero, so the plasmon can be many eV wide, and another zero could have counted. Its energy hasn't been tested against measurement.", "The remaining notes are on the crystal's structure and ground state.", "r²SCAN puts the magnetic metals Cr, Fe and Co too low in energy beside many of their compounds, so one that has been made can seem unstable, most of all where that element is among its competing phases.", "r²SCAN can give a metal moments that are too large, or that the real one lacks, and can choose the wrong order."], "structure": {"cell": {"a": 7.197, "c": 3.529}, "sites": [["Sc", "2a", 0, 0, 0], ["Fe", "8i", 0.1611, 0.5863, 0], ["P", "4f", 0.2914, 0.2914, 0]], "relaxed_in": "r²SCAN", "starting_structure": "a calculated one from the Materials Project"}, "values": {"unscreened_plasma_energy_of_free_electrons_eV": 3.03, "least_unscreened_plasma_energy_over_polarisations_eV": 2.7, "polarisation_of_plasmon_and_onset": "along c", "lowest_plasmon_eV": 19.51, "interband_onset_eV": null, "reflectance_percent": {"450 nm": 50, "550 nm": 47, "633 nm": 53, "650 nm": 54}, "permittivity_at_633_nm": {"ε1": -1.8, "ε2": 16}, "interband_ε2": {"0.5 eV": 58, "0.75 eV": 49, "1 eV": 37, "1.25 eV": 31, "1.5 eV": 25, "2 eV": 16, "3 eV": 12, "5 eV": 8.5}, "plasmonic_quality_−ε1/ε2_at_633_nm": 0.11, "colour_CIELAB": {"L*": 75, "a*": 4, "b*": -1, "C*": 4}, "sunlight_absorbed_by_an_opaque_piece_percent": 44, "daylight_through_a_10_nm_film_percent": 29, "width_of_hyperbolic_range_eV": 0.0, "absorption_of_a_small_sphere_in_water_um2_per_um3": {"400 to 700 nm": 17, "700 to 1350 nm": 5.2}, "mean_interband_ε2_from_800_to_2500_nm": 39}, "ground_state": {"method": "r²SCAN", "program": "dft", "energy_above_hull_meV_per_atom": 19, "magnetic_order": "ferromagnetic"}, "notes_on_the_results": {"notes": ["The free electrons' plasma energy is 3.03 eV (2.7 across c and 3.6 along c). The plasmon is given for light polarised along c, where the crystal conducts best. That polarisation's ε₁ first rises through zero at 2.19 eV, but with an ε₂ of 11 that is too damped to count as a plasmon. The lowest zero that is sharp, or has little loss, is the plasmon at 19.51 eV.", "For light polarised along c, the ε₂ of the transitions between bands is already over 1 at 0.3 eV, the lowest energy that is looked at, so no onset is given. A clear window, in which it stays under 1 just above the plasmon, is looked for only where the plasmon lies under 5 eV.", "At 633 nm, depending on the polarisation, it reflects 52% across c and 56% along c, a contrast of 5 points by the unrounded values.", "The absorption of a small sphere of it in water has no strong, clear peak between 0.5 and 5 eV, but rises to 52 μm² per μm³ by 5 eV. The sphere's plasmon needs ε₁ near −3.5 and a small ε₂.", "From 6.18 eV to 7.28 eV, ε₁ is negative for one polarisation and positive for another, and that is the widest of several such stretches. But to count as hyperbolic it has to be larger in size than ε₂ in both, and no such range is 0.05 eV wide. Within that stretch it comes nearest at 6.80 eV, where ε is 0.76 + 6.4i across c and −1.0 + 6.5i along c."]}, "run_times": {"this_property": ["r²SCAN single point with independent-particle optics (14 atoms, 504 k-points, 108 empty bands, spin-polarised): 29 min on 16 vCPUs (AMD EPYC)."]}}